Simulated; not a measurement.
{"formula": "Ba9Ca3Mo4N16", "space_group": "P2_1", "property": "orbital make-up of the electronic states", "method": {"name": "r²SCAN, with Löwdin's projections of the states", "program": "our DFT code", "known_error": "In our tests on 61 crystals, our DFT code and VASP agreed within 0.05 eV on a centre and 1 point on a share nine times in ten, but another choice of orbitals often changes a share by 10 to 60% of itself, and typically moves a centre by 0.1 eV, or by 0.3 for an early metal's d and 0.7 for a metal's p."}, "notes": ["Our DFT code projects the states on free atoms' orbitals, made orthogonal by Löwdin's method, and our own script averages over energy, so counts and shares are approximate.", "A shell's centre is the mean energy of the middle 80% of its filled states, over all its element's atoms, and its marks are the means around their 10% and 90% points. Its count includes its share of the bonds, so a formally empty shell has one too.", "What a shell has below the lowest energy that is counted, as in the 2s bands of N, O and F, is left out, so its count can be short.", "Energies are from the valence-band top, and states are counted down to −12 eV, or −17 for Ba 5p. A shell may have gaps between its marks, so its centre is a mean and needn't be a level. Weight in a distant band can pull a mark far out, and the centre too.", "The shares of the highest filled and the lowest empty state are means over any states that are degenerate with them. Those within 0.3 eV can differ, since a flatter band nearby can outweigh that state.", "The rest of the states lies in shells that aren't named, such as most elements' outer s, or in no orbital, as between the atoms. Most metals' empty p shells aren't projected on, so their neighbours' counts and shares take in part of that weight.", "The empty d shells of Ba and Ca are projected on for the shares, and not for the counts.", "The d shells of Ba and Ca are wide enough to take in part of the neighbours' states, so their weight in the filled states can be too high.", "These states are calculated without spin–orbit coupling, which would split Ba 5p.", "The remaining notes are on the crystal's structure and ground state.", "The gap in r²SCAN is typically 20 to 30% too narrow, by our tests."], "structure": {"cell": {"a": 10.038, "b": 10.481, "c": 12.045, "beta": 89.71}, "sites": [["Ba", "2a", 0.0441, 0, 0.1153], ["Ba", "2a", 0.0591, 0.4979, 0.3806], ["Ba", "2a", 0.125, 0.7039, 0.6458], ["Ba", "2a", 0.1328, 0.192, 0.8541], ["Ba", "2a", 0.2144, 0.1049, 0.3905], ["Ba", "2a", 0.3707, 0.2772, 0.1405], ["Ba", "2a", 0.3668, 0.7564, 0.3548], ["Ba", "2a", 0.4467, 0.4693, 0.8807], ["Ba", "2a", 0.4431, 0.9649, 0.6167], ["Ca", "2a", 0.2171, 0.6209, 0.1023], ["Ca", "2a", 0.2911, 0.3541, 0.6076], ["Ca", "2a", 0.2819, 0.8494, 0.8983], ["Mo", "2a", 0.0338, 0.3329, 0.1149], ["Mo", "2a", 0.0296, 0.8209, 0.3744], ["Mo", "2a", 0.4498, 0.6379, 0.6175], ["Mo", "2a", 0.4673, 0.1382, 0.8789], ["N", "2a", 0.0689, 0.4507, 0.6912], ["N", "2a", 0.0783, 0.9421, 0.8064], ["N", "2a", 0.0778, 0.7345, 0.9744], ["N", "2a", 0.0921, 0.2168, 0.5538], ["N", "2a", 0.1196, 0.2253, 0.2127], ["N", "2a", 0.1181, 0.7216, 0.2681], ["N", "2a", 0.165, 0.412, 0.0268], ["N", "2a", 0.1548, 0.8799, 0.4764], ["N", "2a", 0.3196, 0.5681, 0.5257], ["N", "2a", 0.3389, 0.0598, 0.9687], ["N", "2a", 0.3734, 0.7417, 0.7275], ["N", "2a", 0.3812, 0.2439, 0.7772], ["N", "2a", 0.4201, 0.5259, 0.1971], ["N", "2a", 0.4235, 0.7389, 0.0309], ["N", "2a", 0.4391, 0.2414, 0.4699], ["N", "2a", 0.4506, 0.008, 0.3194]], "relaxed_in": "r²SCAN", "starting_structure": "a calculated one from the Materials Project"}, "values": {"filled_shells": {"Ba 5p": {"electrons_per_atom": 5.9, "centre_eV": -11.84, "lower_mark_eV": -13.4, "upper_mark_eV": -10.6}, "Mo 4d": {"electrons_per_atom": 4.1, "centre_eV": -2.97, "lower_mark_eV": -6.0, "upper_mark_eV": -2.6}, "N 2p": {"electrons_per_atom": 4.4, "centre_eV": -1.48, "lower_mark_eV": -3.1, "upper_mark_eV": -0.3}}, "shares_within_0.3_eV_of_the_valence_band_top_percent": {"N 2p": 86, "Ba 5d": 7, "Ca 3d": 2, "Mo 4d": 1, "the rest": 4}, "shares_within_0.3_eV_of_the_conduction_band_bottom_percent": {"Ba 5d": 44, "Mo 4d": 24, "Ca 3d": 11, "N 2p": 10, "the rest": 11}, "shares_of_the_highest_filled_state_percent": {"N 2p": 84, "Ba 5d": 9, "Ca 3d": 1, "Mo 4d": 1, "the rest": 5}, "shares_of_the_lowest_empty_state_percent": {"Ba 5d": 48, "Mo 4d": 23, "Ca 3d": 11, "N 2p": 7, "the rest": 11}}, "ground_state": {"method": "r²SCAN", "program": "our DFT code", "energy_above_hull_meV_per_atom": 8, "magnetic_order": "none"}, "notes_on_the_results": {"notes": ["The highest energy at which Ba 5p holds most of the states is −10.43 eV, and the next band begins 6.85 eV above that."]}, "run_times": {"this_property": ["Our DFT code, r²SCAN single point with density of states, 2 runs (64 atoms, 3×3×3 k-mesh, 180-point k-mesh for the density of states): 14 to 36 min each on 16 vCPUs.", "Of these, the runs added for the analysis of the shells (methods run: r²SCAN) used 3.7 vCPU-hours.", "Of these, the runs added for the analysis of the band edges (methods run: r²SCAN) used 9.7 vCPU-hours.", "A calculation may also rest on runs that weren't added for it."]}}